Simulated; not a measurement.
{"formula": "Sr2EuCu2RuO8", "space_group": "P4/mmm", "property": "magnetic ordering temperature, exchange couplings and magnons", "method": {"name": "r²SCAN+U (U = 3 eV on Cu and 5.4 eV on Eu) linear response, with a classical Monte Carlo", "program": "The DFT code and UppASD 6.0.2", "known_error": "Our tests had too few crystals with such spins to give its error."}, "notes": ["The spins are turned slightly, with all the electrons free to relax, and the energy is mapped on E = −Σ J e·e over pairs of unit vectors, so a positive J favours parallel spins.", "The response is on a k-mesh of 72 points, with 292 empty bands and a smearing of 0.05 eV.", "Moments on 4d and 5d elements, here Ru, often shrink when they're turned far, which this model leaves out. Of the insulators on which we first tested this response against measurement, only one had such spins.", "The Curie–Weiss temperature is much rougher than an ordering temperature, and can have the wrong sign where couplings compete.", "With a U the couplings and magnons may still be too strong. Classical spins order too low, which can hide that in the temperature.", "On Cu, r²SCAN's magnons are probably too high, as Sr₂CuO₂Cl₂'s are by over half.", "An element's sites are numbered as they come in the structure.", "The remaining notes are on the crystal's structure and ground state.", "r²SCAN puts Eu's filled 4f levels too high, which narrows the gap of a compound of divalent Eu or closes it, and its volume can be 5% too small. It also binds trivalent Eu too weakly, by about 0.6 eV for each Eu atom beyond its usual error, in our test against measurement.", "Beside the open 4f shell of trivalent Ce, Eu or Yb, the gap in r²SCAN+U usually opens at the 4f levels, and was 4 to 8 times too narrow in our tests on five oxides.", "r²SCAN+U can choose the wrong magnetic order, or give one to a crystal that really has none.", "Where Cu is beyond divalent, the gap and the moments can be false: r²SCAN with a U gave both to LaCuO₃, whose films are paramagnetic metals (Wang et al., arXiv:2504.07369, 2025)."], "caution": "Some of these results are doubtful; see the notes after them.", "values": {"neel_temperature_K": null}, "structure": {"cell": {"a": 3.855, "c": 11.549}, "sites": [["Sr", "2g", 0, 0, 0.3067], ["Eu", "1a", 0, 0, 0], ["Cu", "2h", 0.5, 0.5, 0.1425], ["Ru", "1d", 0.5, 0.5, 0.5], ["O", "2e", 0, 0.5, 0.5], ["O", "2h", 0.5, 0.5, 0.3329], ["O", "4i", 0, 0.5, 0.1294]], "relaxed_in": "r²SCAN+U (U = 3 eV on Cu)", "starting_structure": "a calculated one from the Open Quantum Materials Database"}, "ground_state": {"method": "r²SCAN+U", "program": "dft", "energy_above_hull_meV_per_atom": 12, "magnetic_order": "antiferromagnetic"}, "notes_on_the_results": {"notes": ["None of the figures below is given as a value, since its Eu has the moment of the trivalent ion, whose real orbital moment cancels its spin, so that the real crystal may lack the model's spins on Eu.", "In this calculation it is an insulator. That is judged on a k-mesh, between whose points so narrow a gap may close. Its spins are Eu 5.99, Cu 0.75 and Ru 2.68 μB, with what they induce around them. The moment on O2 (0.16 μB) counts as induced, and not as a spin.", "The chief couplings in meV, each with the first atom's number of such neighbours and how their spins lie: Eu–Cu −1.4 (8 at 3.18 Å, half opposed); Cu–Cu −1.4 (1 at 3.29 Å, opposed), −25.7 (4 at 3.86 Å, opposed), +4.2 (4 at 5.45 Å, parallel), −1.8 (4 at 7.71 Å, parallel); Eu–Eu 0.00 (4 at 3.86 Å, opposed); Ru–Ru −27.7 (4 at 3.86 Å, opposed); Cu–Ru +0.8 (1 at 4.13 Å, parallel). They are chosen by strength, number and nearness, and the strongest left out is Ru–Ru −2.9 (4 at 7.71 Å, parallel).", "All of one atom's couplings add up to: Eu +0.36, Cu +122, Ru +107 meV. In such a sum each counts as positive where it favours this order. The model fades them out between 7 and 14 Å, and each sum is of the faded ones, though the chief couplings are given whole. In the model, parallel spins lie 86 meV per spin above this order, with the structure held.", "This order isn't quite stable in the model, but cooling it in UppASD finds nothing that is lower by a thousandth of its energy.", "In a classical Monte Carlo (UppASD) it orders at 178 K, against 471 K in mean field. In one direction its order has next to no stiffness, since its layers or chains are hardly coupled or since couplings cancel, and a lone layer or chain of such spins never quite orders. So the Monte Carlo's figure is only an estimate: the temperature at which the order spreads across the finite sample that was simulated, or across one of its layers. Whether and where the real crystal orders would depend on its anisotropy and on quantum fluctuations, which are left out. The Curie–Weiss temperature is −96 K.", "Magnons, by UppASD's linear spin-wave theory without anisotropy: their band is 388 meV wide, and a softer mode lies below the long waves, so no speed is given for them.", "None of our tests of this response with a U had Cu.", "With the same couplings, quantum spins that all had one S would have mean-field and Curie–Weiss temperatures (S + 1)/S times as large as these classical ones. But the model's moments differ in size, and if the real spins do too, no such factor holds.", "The remaining notes are on the crystal's structure and ground state.", "Its Eu has a moment of about 6 μB, which marks it as trivalent, or nearly so. The real trivalent ion has no moment in its ground state, since its orbital moment, which is left out here, cancels its spin. r²SCAN+U also puts its one empty majority-spin 4f level at or just above the Fermi level, which closes any real gap or makes it far too narrow.", "The ground state leaves out spin–orbit coupling, which is strong on Ru, and can change or remove the moments, and with them the order and any gap."]}, "run_times": {"this_property": ["r²SCAN+U single point (28 atoms, 75 k-points, spin-polarised, light settings): 15 s on 16 vCPUs (AMD EPYC).", "r²SCAN+U single point with exchange couplings (28 atoms, 72 k-points, spin-polarised): 11 min on 16 vCPUs (AMD EPYC).", "UppASD, classical Heisenberg Monte Carlo temperature scan with the model's ground state and spin waves (8 spins and 1,084 couplings per cell, supercells of some thousands of spins): 69 s on 16 vCPUs (AMD EPYC).", "Together these used 3.2 vCPU-hours."]}}